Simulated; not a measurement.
{"subject": "A step of wet etching: the Si–Si bond of Si(SiH₃)F₂–SiH₃, attacked in water by HF₂⁻, with 4 further water molecules", "context": "The cluster is a free molecule that stands for one site of silicon, with no lattice to hold it. The etchant is met in buffered and dilute HF. Clusters and etchants are crossed systematically, so this needn't be a workable etch, and one step's rate isn't a film's etch rate.", "cluster_smiles": "F[Si:1](F)([SiH3])[SiH3:2]", "etchant_smiles": "[F-:3].F", "numbered_atoms": "1 is the centre, 2 leaves it, and 3 or an atom like it attacks. Protons on N, O, S and halogens are free to move, so the names are of the starting forms.", "total_charge": -1, "method": {"search": "A learned potential (OrbMol-v2), with a correction for the solvent that we fitted to DFT, searched at random for the complexes, intermediates and saddles, with protons passing directly or by way of the other molecules. It kept only paths on which the named etchant breaks the named bond, though a water may bind the centre too, and which leave the cluster's other bonds whole. So an attack by another of the molecules, on another bond or on a capping group may be faster. Most of that search ran on a quicker network that we taught to copy the potential, which then refined the lowest. All structures are closed shells, so no path by way of radicals, or of the solid's own electrons and holes, was searched.", "structures_and_vibrations": "B3LYP-D4 in PySCF, in a C-PCM continuum of water with SMD's radii (but at least 2 Å for metals), then converged the lowest candidates, followed each saddle downhill to both its ends by relaxations in short steps, and gave the vibrations, by differences of its forces. Its basis is def2-SVP on H to F, and def2-TZVP on heavier atoms without the main groups' f functions, with diffuse functions on N, chalcogens and halogens. Every structure, vibration and energy here is from DFT or beyond. ", "energies": "Final energies are single points by PySCF, in the def2-TZVPD basis with density fitting, in SMD's continuum of water at 25 °C, with SMD18's radii for Br and I and at least 2 Å for each metal. Elements past Kr have def2's scalar-relativistic core potentials, and there is no other relativity, no spin–orbit coupling and no counterpoise correction. The second continuum is C-PCM, with 1.2 times the van der Waals radii (1.32 Å for H, and at least 2.4 Å for metals) and no surface tensions. The values in a vacuum are on the same structures. There most ions with two or more negative charges don't bind their last electrons, which only the basis holds in. CCSD(T) is a composite estimate of its basis limit in a vacuum, with ωB97M-V's solvation energy added: Hartree–Fock in quadruple zeta, MP2's correlation extrapolated from triple and quadruple zeta (both by PySCF), and Psi4's DLPNO-CCSD(T) less its local MP2 in triple zeta, with its normal cut-offs, but for a tight one on pairs and looser ones on triples. The bases are jun-cc-pV(n+d)Z for H, B to F and Al to Cl, cc-pwCVnZ for the d block, and aug-cc-pwCVnZ less its highest diffuse shell for the heavier p block, with core potentials from Cu on. The d block's outer cores and the heavier p block's d shells are correlated, and other cores are frozen. On 14 small reactions of ours, the local approximation was 0.014 eV (0.6% of their mean size) from canonical CCSD(T) on average, and at most 0.04 eV (3%), and bound every complex a little too weakly.", "charges_and_bond_orders": "Charges, Wiberg's bond orders (both in intrinsic atomic orbitals) and frontier levels are ωB97M-V's in SMD. Atoms are numbered by their lines in that point's own structure, and angles are in degrees.", "free_energies": "A free energy adds to each method's energy the zero-point and thermal terms of a rigid rotor and harmonic oscillator, with Grimme's free-rotor entropy for soft modes, at 1 mol/L. Each state is the lowest arrangement that was found for it, with no symmetry number or entropy of conformers, so values are for one bond. Changes of conformer and of hydrogen bonds, the moves of protons away from an intermediate's centre or within the reactants' and products' complexes, and a metal's uptake of water are all taken to be fast.", "barriers_and_rates": "The barrier is the largest rise in free energy along the path, from the separate reactants, their complex, or any intermediate that is reached before that rise's top. B3LYP-D4, with estimated thermal terms, judges which minima off the path are so reached. But where such a minimum seemed deep enough to raise the barrier, and its way in lay within about 30 kJ/mol of that top, ωB97M-V at 25 °C settles it for all methods. Every method's barrier is along the path that is lowest by ωB97M-V, which needn't be its own lowest. Rates are Eyring's, with no tunnelling or recrossing. The continuum is that of pure water at 25 °C at every temperature, which is a rough stand-in for a hot or concentrated bath, and its own entropy is counted in the energy. Bringing molecules together costs a gas's entropy here, so a barrier from the separate reactants probably grows too fast with temperature, by roughly 15 kJ/mol in 100 K, and these rates give no reliable activation energy."}, "known_errors": "These calculations missed their check against measurements, in every method. On 31 measured rates of molecules in water, ωB97M-V's barriers are 13 kJ/mol (17%) off on average, which is over a hundredfold in rate. It orders 49 of 53 clearly different pairs of molecules' rates rightly, but its differences are about as far off as the measured ones are large. Against 19 etch rates of Si, Ge and their compounds, each taken as one site's barrier, it's 27 kJ/mol (30%) off, and orders only 16 of 21 clear pairs rightly, so it doesn't predict selectivities. Its 22 activation energies are 30 kJ/mol (51%) too low on average. No molecule tested an oxidation, fluoride's attack on Si, or any bond of Si or Ge but Si–O, and nothing tested HfO₂, ZrO₂, a low-k film or any III–V compound but AlN. For Si–Si and Si–H bonds, ωB97M-V's barriers are 4 kJ/mol (5%) off on average against five etch rates of silicon, in baths with no oxidant. In our own tests, three new searches in place of the one, with an earlier and less thorough way of following them up, moved 102 barriers by 4 kJ/mol (6%) on average, 13 of them by over 10, and by at most 26. Converging and vibrating the structures again in a triple-zeta basis on every atom moved 21 smaller cases' barriers by 1.2 kJ/mol (1.4%) on average, and by at most 4. The forces leave out the grid's response. Adding it, on a finer grid, moved 34 structures' free energies by 0.3 kJ/mol on average (0.4% of a typical barrier), and by at most 3.", "separate_reactants": {"about": "The zero of every level is the cluster alone at 1 mol/L, and the etchant together with its waters at 1 mol/L, each in the continuum. The etchant's waters are arranged as in a further search, for forms with fewer hydrogen bonds, whose softer vibrations lower the free energy. ", "cluster": {"centre": "Si2", "centre's_charge": 1.17, "centre's_neighbours": [{"atoms": "Si2–Si5", "group": "SiH₃, which leaves", "length_ang": 2.356, "bond_order": 0.94, "charge": 0.35}, {"atoms": "Si2–F1", "group": "F", "length_ang": 1.63, "bond_order": 0.62, "charge": -0.58, "hydrogen_bonds_accepted": 0, "angle_from_the_leaving_atom": 108}, {"atoms": "Si2–F3", "group": "F", "length_ang": 1.63, "bond_order": 0.62, "charge": -0.58, "hydrogen_bonds_accepted": 0, "angle_from_the_leaving_atom": 108}, {"atoms": "Si2–Si4", "group": "SiH₃", "length_ang": 2.356, "bond_order": 0.94, "charge": 0.35, "angle_from_the_leaving_atom": 120}], "highest_filled_eV": -9.652, "lowest_empty_eV": 0.825}, "etchant_with_its_waters": {"molecules": "HF₂⁻ + 4 H₂O", "highest_filled_eV": -11.241, "imaginary_modes_counted_as_real_per_cm": ["29i", "7i"]}}, "mechanism": "associative: the centre takes a new group, and the bond breaks afterwards", "lowest_path_found": [{"point": "the reactants' complex", "molecules": "Si₃H₆F₂ + HF₂⁻ + 4 H₂O", "free_energy_at_25_C_kJ_per_mol": {"ωB97M-V": 23.3, "PBE0-D3(BJ)": 29.7, "r²SCAN-D4": 23.7, "LC-ωPBE-D3(BJ)": 29.6, "ωB97M-V in C-PCM": 23.2}, "energy_without_thermal_terms_by_ωB97M-V_kJ_per_mol": -47.1, "centre": "Si2", "centre's_charge": 1.15, "centre's_neighbours": [{"atoms": "Si2–Si5", "group": "SiH₃, which leaves", "length_ang": 2.346, "bond_order": 0.94, "charge": 0.36}, {"atoms": "Si2–F1", "group": "F", "length_ang": 1.638, "bond_order": 0.61, "charge": -0.58, "hydrogen_bonds_accepted": 1, "angle_from_the_leaving_atom": 113}, {"atoms": "Si2–F3", "group": "F", "length_ang": 1.654, "bond_order": 0.57, "charge": -0.61, "hydrogen_bonds_accepted": 0, "angle_from_the_leaving_atom": 104}, {"atoms": "Si2–Si4", "group": "SiH₃", "length_ang": 2.346, "bond_order": 0.94, "charge": 0.36, "angle_from_the_leaving_atom": 122}]}, {"point": "held point 1", "what": "No lower saddle was found for this part, in which Si2–F6 forms. In its place this is the structure relaxed with Si2–F6 held apart, from which DFT falls to the bonded side when it's let go.", "force_left_on_that_bond_eV_per_ang": 0.12, "free_energy_at_25_C_kJ_per_mol": {"ωB97M-V": 42.7, "PBE0-D3(BJ)": 43.1, "r²SCAN-D4": 34.5, "LC-ωPBE-D3(BJ)": 44.8, "ωB97M-V in C-PCM": 42.2}, "energy_without_thermal_terms_by_ωB97M-V_kJ_per_mol": -29.5, "centre": "Si2", "centre's_charge": 1.16, "centre's_neighbours": [{"atoms": "Si2–Si5", "group": "SiH₃, which leaves", "length_ang": 2.354, "bond_order": 0.94, "charge": 0.36}, {"atoms": "Si2–F1", "group": "F", "length_ang": 1.633, "bond_order": 0.62, "charge": -0.59, "hydrogen_bonds_accepted": 0, "angle_from_the_leaving_atom": 108}, {"atoms": "Si2–F3", "group": "F", "length_ang": 1.636, "bond_order": 0.61, "charge": -0.59, "hydrogen_bonds_accepted": 0, "angle_from_the_leaving_atom": 107}, {"atoms": "Si2–Si4", "group": "SiH₃", "length_ang": 2.354, "bond_order": 0.94, "charge": 0.36, "angle_from_the_leaving_atom": 123}, {"atoms": "Si2–F6", "group": "F", "length_ang": 3.276, "bond_order": 0, "charge": -0.67, "hydrogen_bonds_accepted": 3, "angle_from_the_leaving_atom": 64}]}, {"point": "intermediate 1", "what": "an adduct", "molecules": "Si₃H₆F₃⁻ + HF + 4 H₂O", "free_energy_at_25_C_kJ_per_mol": {"ωB97M-V": 6.5, "PBE0-D3(BJ)": 7.3, "r²SCAN-D4": 2.1, "LC-ωPBE-D3(BJ)": 11.4, "ωB97M-V in C-PCM": 2.1}, "energy_without_thermal_terms_by_ωB97M-V_kJ_per_mol": -69.9, "centre": "Si2", "centre's_charge": 1.22, "centre's_neighbours": [{"atoms": "Si2–Si5", "group": "SiH₃, which leaves", "length_ang": 2.354, "bond_order": 0.92, "charge": 0.3}, {"atoms": "Si2–F1", "group": "F", "length_ang": 1.673, "bond_order": 0.56, "charge": -0.58, "hydrogen_bonds_accepted": 1, "angle_from_the_leaving_atom": 117}, {"atoms": "Si2–F3", "group": "F", "length_ang": 1.739, "bond_order": 0.46, "charge": -0.66, "hydrogen_bonds_accepted": 0, "angle_from_the_leaving_atom": 90}, {"atoms": "Si2–Si4", "group": "SiH₃", "length_ang": 2.353, "bond_order": 0.92, "charge": 0.32, "angle_from_the_leaving_atom": 126}, {"atoms": "Si2–F7", "group": "F", "length_ang": 1.794, "bond_order": 0.41, "charge": -0.63, "hydrogen_bonds_accepted": 1, "angle_from_the_leaving_atom": 92}]}, {"point": "saddle 1", "what": "Between the two ends of its descents, Si2–F7 forms and H21 moves from F7 to O9.", "unstable_mode_per_cm": "198i", "that_mode_mostly_changes": ["F7–H21", "Si2–F7", "O9–H21"], "free_energy_at_25_C_kJ_per_mol": {"ωB97M-V": 34.1, "PBE0-D3(BJ)": 42.4, "r²SCAN-D4": 25.8, "LC-ωPBE-D3(BJ)": 45.0, "ωB97M-V in C-PCM": 32.7}, "energy_without_thermal_terms_by_ωB97M-V_kJ_per_mol": -39.2, "centre": "Si2", "centre's_charge": 1.27, "centre's_neighbours": [{"atoms": "Si2–Si5", "group": "SiH₃, which leaves", "length_ang": 2.377, "bond_order": 0.86, "charge": 0.24}, {"atoms": "Si2–F1", "group": "F", "length_ang": 1.722, "bond_order": 0.48, "charge": -0.65, "hydrogen_bonds_accepted": 0, "angle_from_the_leaving_atom": 96}, {"atoms": "Si2–F3", "group": "F", "length_ang": 1.761, "bond_order": 0.44, "charge": -0.62, "hydrogen_bonds_accepted": 1, "angle_from_the_leaving_atom": 95}, {"atoms": "Si2–Si4", "group": "SiH₃", "length_ang": 2.373, "bond_order": 0.88, "charge": 0.28, "angle_from_the_leaving_atom": 104}, {"atoms": "Si2–F6", "group": "F", "length_ang": 1.71, "bond_order": 0.5, "charge": -0.59, "hydrogen_bonds_accepted": 1, "angle_from_the_leaving_atom": 99}, {"atoms": "Si2–F7", "group": "F", "length_ang": 2.295, "bond_order": 0.17, "charge": -0.6, "hydrogen_bonds_accepted": 1, "angle_from_the_leaving_atom": 178}], "other_changing_bonds": [{"atoms": "F7–H21", "length_ang": 1.19, "bond_order": 0.36}, {"atoms": "O9–H21", "length_ang": 1.161, "bond_order": 0.47}]}, {"point": "intermediate 2", "what": "an adduct", "molecules": "Si₃H₆F₄²⁻ + H₃O⁺ + 3 H₂O", "free_energy_at_25_C_kJ_per_mol": {"ωB97M-V": 21.4, "PBE0-D3(BJ)": 28.8, "r²SCAN-D4": 11.6, "LC-ωPBE-D3(BJ)": 35.3, "ωB97M-V in C-PCM": 25.6}, "energy_without_thermal_terms_by_ωB97M-V_kJ_per_mol": -63.0, "centre": "Si2", "centre's_charge": 1.37, "centre's_neighbours": [{"atoms": "Si2–Si5", "group": "SiH₃, which leaves", "length_ang": 2.42, "bond_order": 0.8, "charge": 0.18}, {"atoms": "Si2–F1", "group": "F", "length_ang": 1.764, "bond_order": 0.44, "charge": -0.61, "hydrogen_bonds_accepted": 1, "angle_from_the_leaving_atom": 90}, {"atoms": "Si2–F3", "group": "F", "length_ang": 1.783, "bond_order": 0.42, "charge": -0.62, "hydrogen_bonds_accepted": 1, "angle_from_the_leaving_atom": 92}, {"atoms": "Si2–Si4", "group": "SiH₃", "length_ang": 2.421, "bond_order": 0.79, "charge": 0.18, "angle_from_the_leaving_atom": 94}, {"atoms": "Si2–F6", "group": "F", "length_ang": 1.764, "bond_order": 0.43, "charge": -0.61, "hydrogen_bonds_accepted": 1, "angle_from_the_leaving_atom": 177}, {"atoms": "Si2–F7", "group": "F", "length_ang": 1.733, "bond_order": 0.47, "charge": -0.66, "hydrogen_bonds_accepted": 0, "angle_from_the_leaving_atom": 91}]}, {"point": "saddle 2", "what": "Between the two ends of its descents, Si2–Si5 breaks.", "unstable_mode_per_cm": "109i", "that_mode_mostly_changes": ["Si2–Si5"], "free_energy_at_25_C_kJ_per_mol": {"ωB97M-V": 56.7, "PBE0-D3(BJ)": 65.0, "r²SCAN-D4": 47.1, "LC-ωPBE-D3(BJ)": 81.2, "ωB97M-V in C-PCM": 62.0}, "energy_without_thermal_terms_by_ωB97M-V_kJ_per_mol": -26.7, "centre": "Si2", "centre's_charge": 1.59, "centre's_neighbours": [{"atoms": "Si2–Si5", "group": "SiH₃, which leaves", "length_ang": 3.108, "bond_order": 0.26, "charge": -0.2}, {"atoms": "Si2–F1", "group": "F", "length_ang": 1.758, "bond_order": 0.45, "charge": -0.61, "hydrogen_bonds_accepted": 1, "angle_from_the_leaving_atom": 99}, {"atoms": "Si2–F3", "group": "F", "length_ang": 1.703, "bond_order": 0.5, "charge": -0.64, "hydrogen_bonds_accepted": 0, "angle_from_the_leaving_atom": 76}, {"atoms": "Si2–Si4", "group": "SiH₃", "length_ang": 2.348, "bond_order": 0.88, "charge": 0.27, "angle_from_the_leaving_atom": 80}, {"atoms": "Si2–F6", "group": "F", "length_ang": 1.689, "bond_order": 0.53, "charge": -0.59, "hydrogen_bonds_accepted": 1, "angle_from_the_leaving_atom": 79}, {"atoms": "Si2–F7", "group": "F", "length_ang": 1.669, "bond_order": 0.54, "charge": -0.63, "hydrogen_bonds_accepted": 0, "angle_from_the_leaving_atom": 169}]}, {"point": "intermediate 3", "what": "an intermediate with the bond broken and a new group on the centre", "molecules": "Si₂H₃F₄⁻ + SiH₃⁻ + H₃O⁺ + 3 H₂O", "free_energy_at_25_C_kJ_per_mol": {"ωB97M-V": 29.3, "PBE0-D3(BJ)": 35.5, "r²SCAN-D4": 24.1, "LC-ωPBE-D3(BJ)": 53.2, "ωB97M-V in C-PCM": 32.9}, "energy_without_thermal_terms_by_ωB97M-V_kJ_per_mol": -45.9, "centre": "Si2", "centre's_charge": 1.68, "centre's_neighbours": [{"atoms": "Si2–Si5", "group": "SiH₃, which leaves", "length_ang": 5.434, "bond_order": 0, "charge": -0.27}, {"atoms": "Si2–F1", "group": "F", "length_ang": 1.747, "bond_order": 0.45, "charge": -0.62, "hydrogen_bonds_accepted": 1, "angle_from_the_leaving_atom": 116}, {"atoms": "Si2–F3", "group": "F", "length_ang": 1.701, "bond_order": 0.51, "charge": -0.65, "hydrogen_bonds_accepted": 0, "angle_from_the_leaving_atom": 65}, {"atoms": "Si2–Si4", "group": "SiH₃", "length_ang": 2.346, "bond_order": 0.9, "charge": 0.27, "angle_from_the_leaving_atom": 52}, {"atoms": "Si2–F6", "group": "F", "length_ang": 1.656, "bond_order": 0.57, "charge": -0.58, "hydrogen_bonds_accepted": 1, "angle_from_the_leaving_atom": 81}, {"atoms": "Si2–F7", "group": "F", "length_ang": 1.641, "bond_order": 0.6, "charge": -0.6, "hydrogen_bonds_accepted": 0, "angle_from_the_leaving_atom": 153}], "imaginary_modes_counted_as_real_per_cm": ["25i"]}, {"point": "saddle 3", "what": "Between the two ends of its descents, H18 moves from O10 to Si5 and H19 moves from O8 to O10.", "unstable_mode_per_cm": "650i", "that_mode_mostly_changes": ["O10–H19", "O8–H19"], "free_energy_at_25_C_kJ_per_mol": {"ωB97M-V": 27.8, "PBE0-D3(BJ)": 34.1, "r²SCAN-D4": 17.3, "LC-ωPBE-D3(BJ)": 51.7, "ωB97M-V in C-PCM": 30.7}, "energy_without_thermal_terms_by_ωB97M-V_kJ_per_mol": -41.0, "note": "By ωB97M-V, with the thermal terms, it lies under a neighbouring minimum, and so is no barrier from that side.", "centre": "Si2", "centre's_charge": 1.67, "centre's_neighbours": [{"atoms": "Si2–Si5", "group": "SiH₃, which leaves", "length_ang": 4.652, "bond_order": 0, "charge": -0.24}, {"atoms": "Si2–F1", "group": "F", "length_ang": 1.765, "bond_order": 0.44, "charge": -0.61, "hydrogen_bonds_accepted": 2, "angle_from_the_leaving_atom": 80}, {"atoms": "Si2–F3", "group": "F", "length_ang": 1.701, "bond_order": 0.51, "charge": -0.65, "hydrogen_bonds_accepted": 0, "angle_from_the_leaving_atom": 101}, {"atoms": "Si2–Si4", "group": "SiH₃", "length_ang": 2.345, "bond_order": 0.9, "charge": 0.28, "angle_from_the_leaving_atom": 66}, {"atoms": "Si2–F6", "group": "F", "length_ang": 1.649, "bond_order": 0.58, "charge": -0.58, "hydrogen_bonds_accepted": 1, "angle_from_the_leaving_atom": 60}, {"atoms": "Si2–F7", "group": "F", "length_ang": 1.64, "bond_order": 0.6, "charge": -0.6, "hydrogen_bonds_accepted": 0, "angle_from_the_leaving_atom": 165}], "other_changing_bonds": [{"atoms": "O8–H19", "length_ang": 1.196, "bond_order": 0.44}, {"atoms": "O10–H18", "length_ang": 1.046, "bond_order": 0.63}, {"atoms": "O10–H19", "length_ang": 1.23, "bond_order": 0.41}]}, {"point": "the products' complex", "molecules": "Si₂H₃F₄⁻ + SiH₄ + 4 H₂O", "free_energy_at_25_C_kJ_per_mol": {"ωB97M-V": -133.0, "PBE0-D3(BJ)": -103.1, "r²SCAN-D4": -125.9, "LC-ωPBE-D3(BJ)": -109.3, "ωB97M-V in C-PCM": -134.3}, "energy_without_thermal_terms_by_ωB97M-V_kJ_per_mol": -203.9, "centre": "Si2", "centre's_charge": 1.67, "centre's_neighbours": [{"atoms": "Si2–Si5", "group": "SiH₄, which leaves", "length_ang": 4.157, "bond_order": 0, "charge": 0.58}, {"atoms": "Si2–F1", "group": "F", "length_ang": 1.727, "bond_order": 0.48, "charge": -0.62, "hydrogen_bonds_accepted": 1}, {"atoms": "Si2–F3", "group": "F", "length_ang": 1.709, "bond_order": 0.5, "charge": -0.65, "hydrogen_bonds_accepted": 0}, {"atoms": "Si2–Si4", "group": "SiH₃", "length_ang": 2.345, "bond_order": 0.9, "charge": 0.29}, {"atoms": "Si2–F6", "group": "F", "length_ang": 1.651, "bond_order": 0.58, "charge": -0.58, "hydrogen_bonds_accepted": 1}, {"atoms": "Si2–F7", "group": "F", "length_ang": 1.652, "bond_order": 0.59, "charge": -0.59, "hydrogen_bonds_accepted": 1}]}], "barrier": {"at_25_C_kJ_per_mol": {"ωB97M-V": 56.7, "PBE0-D3(BJ)": 65.0, "r²SCAN-D4": 47.1, "LC-ωPBE-D3(BJ)": 81.2, "ωB97M-V in C-PCM": 62.0}, "range_over_the_methods_kJ_per_mol": 34.1, "that_range_as_percent_of_ωB97M-V's_barrier": 60, "by_ωB97M-V_it_runs": "from the separate reactants to saddle 2", "its_parts_by_ωB97M-V_kJ_per_mol": {"energy_in_a_vacuum": -13.7, "the_continuum": -13.0, "zero_point_energy": 14.4, "thermal_enthalpy": -8.0, "minus_T_times_entropy": 77.1}, "the_same_rise_by_the_structures'_B3LYP-D4_kJ_per_mol": 90.3}, "rates": [{"celsius": 25, "barrier_by_ωB97M-V_kJ_per_mol": 56.7, "log10_of_the_rate_per_second_with_1_mol_per_L_of_etchant": {"ωB97M-V": 2.9, "PBE0-D3(BJ)": 1.4, "r²SCAN-D4": 4.5, "LC-ωPBE-D3(BJ)": -1.4, "ωB97M-V in C-PCM": 1.9}, "log10_of_the_dilute_rate_constant_from_the_separate_reactants_by_ωB97M-V_L_per_mol_s": 2.9}, {"celsius": 80, "barrier_by_ωB97M-V_kJ_per_mol": 70.1, "log10_of_the_rate_per_second_with_1_mol_per_L_of_etchant": {"ωB97M-V": 2.5, "PBE0-D3(BJ)": 1.3, "r²SCAN-D4": 3.9, "LC-ωPBE-D3(BJ)": -1.1, "ωB97M-V in C-PCM": 1.7}}], "another_path": {"mechanism": "associative: the centre takes a new group, and the bond breaks afterwards", "points": ["the reactants' complex", "held point 1", "intermediate 1", {"point": "held point 2", "what": "No lower saddle was found for this part, in which Si2–Si5 breaks. In its place this is the structure relaxed with Si2–Si5 held apart, from which DFT falls to the bonded side when it's let go.", "force_left_on_that_bond_eV_per_ang": 0.09, "free_energy_at_25_C_kJ_per_mol": {"ωB97M-V": 62.1, "PBE0-D3(BJ)": 67.6, "r²SCAN-D4": 58.2, "LC-ωPBE-D3(BJ)": 83.8, "ωB97M-V in C-PCM": 58.2}, "energy_without_thermal_terms_by_ωB97M-V_kJ_per_mol": -3.3, "centre": "Si2", "centre's_charge": 1.65, "centre's_neighbours": [{"atoms": "Si2–Si5", "group": "SiH₃, which leaves", "length_ang": 3.817, "bond_order": 0.04, "charge": -0.28}, {"atoms": "Si2–F1", "group": "F", "length_ang": 1.607, "bond_order": 0.64, "charge": -0.58, "hydrogen_bonds_accepted": 0, "angle_from_the_leaving_atom": 85}, {"atoms": "Si2–F3", "group": "F", "length_ang": 1.614, "bond_order": 0.63, "charge": -0.58, "hydrogen_bonds_accepted": 0, "angle_from_the_leaving_atom": 171}, {"atoms": "Si2–Si4", "group": "SiH₃", "length_ang": 2.334, "bond_order": 0.94, "charge": 0.34, "angle_from_the_leaving_atom": 66}, {"atoms": "Si2–F6", "group": "F", "length_ang": 1.599, "bond_order": 0.65, "charge": -0.57, "hydrogen_bonds_accepted": 0, "angle_from_the_leaving_atom": 74}]}, {"point": "intermediate 4", "what": "an intermediate with the bond broken and a new group on the centre", "molecules": "Si₂H₃F₃ + SiH₃⁻ + HF + 4 H₂O", "free_energy_at_25_C_kJ_per_mol": {"ωB97M-V": 55.3, "PBE0-D3(BJ)": 64.4, "r²SCAN-D4": 52.1, "LC-ωPBE-D3(BJ)": 79.7, "ωB97M-V in C-PCM": 49.3}, "energy_without_thermal_terms_by_ωB97M-V_kJ_per_mol": -9.8, "centre": "Si2", "centre's_charge": 1.65, "centre's_neighbours": [{"atoms": "Si2–Si5", "group": "SiH₃, which leaves", "length_ang": 3.946, "bond_order": 0, "charge": -0.26}, {"atoms": "Si2–F1", "group": "F", "length_ang": 1.618, "bond_order": 0.62, "charge": -0.59, "hydrogen_bonds_accepted": 0, "angle_from_the_leaving_atom": 83}, {"atoms": "Si2–F3", "group": "F", "length_ang": 1.611, "bond_order": 0.64, "charge": -0.58, "hydrogen_bonds_accepted": 0, "angle_from_the_leaving_atom": 165}, {"atoms": "Si2–Si4", "group": "SiH₃", "length_ang": 2.324, "bond_order": 0.94, "charge": 0.35, "angle_from_the_leaving_atom": 76}, {"atoms": "Si2–F6", "group": "F", "length_ang": 1.602, "bond_order": 0.64, "charge": -0.57, "hydrogen_bonds_accepted": 0, "angle_from_the_leaving_atom": 60}]}, {"point": "saddle 4", "what": "Between the two ends of its descents, H18 moves from F7 to O9 and H21 moves from O9 to Si5.", "unstable_mode_per_cm": "664i", "that_mode_mostly_changes": ["Si5–H21", "O9–H21", "F7–H18", "O9–H18"], "free_energy_at_25_C_kJ_per_mol": {"ωB97M-V": 63.7, "PBE0-D3(BJ)": 71.5, "r²SCAN-D4": 55.7, "LC-ωPBE-D3(BJ)": 83.3, "ωB97M-V in C-PCM": 58.2}, "energy_without_thermal_terms_by_ωB97M-V_kJ_per_mol": 11.0, "centre": "Si2", "centre's_charge": 1.65, "centre's_neighbours": [{"atoms": "Si2–Si5", "group": "SiH₃, which leaves", "length_ang": 3.937, "bond_order": 0, "charge": -0.14}, {"atoms": "Si2–F1", "group": "F", "length_ang": 1.61, "bond_order": 0.64, "charge": -0.58, "hydrogen_bonds_accepted": 0, "angle_from_the_leaving_atom": 162}, {"atoms": "Si2–F3", "group": "F", "length_ang": 1.602, "bond_order": 0.64, "charge": -0.57, "hydrogen_bonds_accepted": 0, "angle_from_the_leaving_atom": 59}, {"atoms": "Si2–Si4", "group": "SiH₃", "length_ang": 2.328, "bond_order": 0.93, "charge": 0.35, "angle_from_the_leaving_atom": 72}, {"atoms": "Si2–F6", "group": "F", "length_ang": 1.618, "bond_order": 0.62, "charge": -0.59, "hydrogen_bonds_accepted": 0, "angle_from_the_leaving_atom": 92}], "other_changing_bonds": [{"atoms": "Si5–H21", "length_ang": 2.0, "bond_order": 0.39}, {"atoms": "F7–H18", "length_ang": 1.203, "bond_order": 0.35}, {"atoms": "O9–H18", "length_ang": 1.155, "bond_order": 0.48}, {"atoms": "O9–H21", "length_ang": 1.121, "bond_order": 0.52}]}, "the products' complex"], "barrier_at_25_C_kJ_per_mol": {"ωB97M-V": 63.7, "PBE0-D3(BJ)": 71.5, "r²SCAN-D4": 58.2, "LC-ωPBE-D3(BJ)": 83.8, "ωB97M-V in C-PCM": 58.2}}, "net_reaction": {"about": "That bond's reaction with the neutral reagent, between separate molecules in the continuum with no explicit water, each at 1 mol/L but for water, which is pure. Against eight measured equilibria, ωB97M-V's net reactions are 28 kJ/mol (109%) too favourable for the four in which HF replaces a borate's OH, and 6 (47%) off on average for the rest. Against the NBS tables (Wagman et al., J. Phys. Chem. Ref. Data 11, Suppl. 2, 1982), ωB97M-V in SMD hydrates a lone HF 14 kJ/mol (43%) too weakly, and a water 4 kJ/mol (16%) too strongly, which by itself makes the side with HF too high.", "smiles": "F + F[Si](F)([SiH3])[SiH3] >> F[Si](F)(F)[SiH3] + [SiH4]", "free_energy_at_25_C_kJ_per_mol": {"ωB97M-V": -158.3, "PBE0-D3(BJ)": -135.7, "r²SCAN-D4": -154.2, "LC-ωPBE-D3(BJ)": -142.3, "CCSD(T)": -155.2, "ωB97M-V in C-PCM": -159.9}, "energy_without_thermal_terms_by_ωB97M-V_kJ_per_mol": -152.3}, "other_saddles_or_held_points": {"about": "These are the structures' own B3LYP-D4 energies, with no thermal terms, above the reactants' complex. None is on the paths above.", "list": [{"between": ["the products' complex", "intermediate 2"], "is_a_saddle": true, "energy_kJ_per_mol": 54.0, "changing_bonds_ang": ["Si–Si 3.04", "Si–H 2.27"]}]}, "starts_in_the_search": 7557, "doubts": ["Some of these results are doubtful; see the notes after them."], "series": ["Si–SiH₃, with F or SiH₃ on the centre, in which what changes is the number of SiH₃ groups on the centre", "Si(SiH₃)–SiH₃, with H or F on the centre, in which what changes is the number of F groups on the centre", "Si(SiH₃)–SiH₃, with OH or F on the centre, in which what changes is the number of F groups on the centre", "MF₂ with two M′H₃ groups, one of which leaves, in which what changes is the elements M and M′", "Si(SiH₃)F₂–SiH₃ with each etchant"], "structures_ang": {"the separate cluster": ["F 0.910 0.989 1.767", "Si 0.670 0.075 0.439", "F 2.112 -0.649 0.212", "Si 0.292 1.518 -1.384", "Si -0.909 -1.588 0.980", "H 1.452 2.432 -1.536", "H -0.944 2.298 -1.127", "H 0.124 0.700 -2.611", "H -2.196 -0.929 1.316", "H -0.420 -2.374 2.141", "H -1.090 -2.474 -0.197"], "the reactants' complex": ["F 1.130 1.439 0.965", "Si 0.886 0.179 1.984", "F 1.838 0.691 3.235", "Si -1.283 0.189 2.879", "Si 1.921 -1.792 1.242", "F -0.491 -0.539 0.101", "F -1.948 -2.410 -0.086", "O 0.750 -0.457 -2.346", "O -1.136 1.252 -3.521", "O 2.744 1.286 -1.537", "O -1.775 1.614 -0.888", "H -1.832 -1.189 2.844", "H -1.258 0.647 4.294", "H -2.169 1.093 2.105", "H 2.337 -1.678 -0.177", "H 3.125 -2.089 2.065", "H 0.967 -2.920 1.389", "H -1.335 -1.630 0.006", "H 0.116 0.089 -2.864", "H 0.320 -0.547 -1.468", "H -1.481 1.423 -2.609", "H -1.853 0.789 -3.980", "H 2.064 0.657 -1.881", "H 2.407 1.516 -0.657", "H -2.704 1.557 -0.618", "H -1.341 0.829 -0.479"], "held point 1": ["F -3.261 -0.115 0.108", "Si -2.424 -0.803 -1.114", "F -3.600 -1.527 -1.991", "Si -1.101 -2.527 -0.208", "Si -1.543 0.934 -2.437", "F 0.745 -0.098 -0.675", "F 0.588 3.328 1.055", "O -0.224 1.104 1.350", "O 2.479 -1.278 0.851", "O 2.065 2.170 -1.132", "O 1.270 -0.343 3.122", "H -0.515 -2.121 1.088", "H -0.050 -2.936 -1.169", "H -2.002 -3.690 0.026", "H -2.661 1.449 -3.277", "H -1.051 2.041 -1.587", "H -0.481 0.426 -3.335", "H 0.223 2.353 1.216", "H 0.254 0.661 2.098", "H 0.113 0.617 0.534", "H 1.821 -0.881 0.212", "H 2.399 -2.237 0.739", "H 1.658 2.730 -0.446", "H 1.596 1.305 -1.025", "H 1.917 0.172 3.628", "H 1.783 -0.736 2.369"], "intermediate 1": ["F 0.270 0.010 2.133", "Si 0.782 1.375 1.313", "F 2.296 1.298 2.166", "Si 0.174 3.447 2.248", "Si 1.931 1.042 -0.715", "F -2.991 -1.974 0.145", "F -0.806 1.386 0.480", "O -2.176 -0.179 -1.188", "O 0.953 -2.817 -1.134", "O -0.491 -2.516 1.170", "O -0.510 -1.370 -2.911", "H 1.168 4.008 3.205", "H -0.016 4.457 1.167", "H -1.129 3.340 2.967", "H 2.956 2.110 -0.892", "H 1.072 1.046 -1.929", "H 2.670 -0.254 -0.689", "H -1.630 0.401 -0.606", "H -1.550 -0.583 -1.856", "H -2.645 -1.171 -0.450", "H 1.807 -2.381 -0.988", "H 0.462 -2.709 -0.278", "H -0.234 -1.653 1.546", "H -1.414 -2.385 0.865", "H 0.047 -1.926 -2.305", "H -0.994 -2.002 -3.464"], "saddle 1": ["F -0.632 0.718 2.110", "Si 0.139 1.192 0.645", "F 0.984 1.300 -0.897", "Si 2.168 1.659 1.783", "Si -0.927 3.307 0.452", "F -1.004 0.229 -0.185", "F 1.133 -0.872 0.786", "O -2.436 -1.858 0.773", "O 1.036 -2.292 -1.087", "O 0.814 -0.420 -2.943", "O -1.150 -3.713 -0.743", "H 2.299 3.116 2.120", "H 2.313 0.954 3.094", "H 3.404 1.338 1.005", "H -2.252 3.291 -0.246", "H -0.099 4.305 -0.295", "H -1.190 3.934 1.785", "H 0.806 0.293 -2.263", "H -1.916 -1.059 0.536", "H -1.685 -3.089 -0.185", "H 1.079 -1.597 -0.157", "H 0.916 -1.678 -1.872", "H 0.201 -2.853 -1.013", "H -0.054 -0.373 -3.371", "H -1.669 -3.845 -1.551", "H -2.276 -1.989 1.720"], "intermediate 2": ["F 0.722 0.241 -1.434", "Si 1.171 0.647 0.222", "F -0.572 0.696 0.596", "Si 1.623 1.071 2.562", "Si 1.215 2.995 -0.366", "F 1.122 -1.086 0.549", "F 2.839 0.470 -0.212", "O 0.029 -2.106 -2.426", "O -2.082 -2.330 -1.002", "O -2.738 0.134 -0.779", "O -0.897 -2.629 1.249", "H 3.070 1.212 2.944", "H 1.014 2.359 3.044", "H 1.096 0.054 3.538", "H 1.524 3.334 -1.799", "H -0.048 3.761 -0.087", "H 2.257 3.758 0.404", "H -1.915 0.437 -0.318", "H 0.351 -1.232 -2.087", "H -1.270 -2.298 -1.637", "H -2.422 -1.359 -0.963", "H -0.127 -1.978 -3.374", "H -1.676 -2.503 -0.070", "H -2.752 0.606 -1.627", "H -0.144 -2.007 1.082", "H -1.392 -2.246 1.990"], "saddle 2": ["F 0.803 -1.302 0.420", "Si 1.363 -0.601 -1.091", "F 1.757 0.176 -2.554", "Si 3.165 0.349 0.079", "Si 0.282 2.290 -0.724", "F -0.219 -0.785 -1.652", "F 1.931 -2.081 -1.613", "O -2.571 -0.598 1.300", "O -2.754 0.071 -1.168", "O -0.437 0.605 2.077", "O -1.375 -2.825 0.848", "H 3.745 1.539 -0.603", "H 2.775 0.778 1.451", "H 4.318 -0.598 0.270", "H -0.553 2.350 -1.990", "H 1.420 3.203 -1.140", "H -0.511 3.302 0.102", "H -0.153 1.068 1.243", "H -1.770 -0.057 1.659", "H -2.719 -0.266 0.339", "H -2.900 1.011 -1.360", "H -1.828 -0.115 -1.436", "H -1.226 -3.398 1.616", "H 0.153 -0.170 2.081", "H -0.506 -2.401 0.661", "H -2.191 -1.546 1.186"], "intermediate 3": ["F 1.096 -2.874 -0.598", "Si 1.427 -1.552 -1.690", "F 1.709 -0.289 -2.795", "Si 2.193 -0.292 0.134", "Si -0.276 3.352 -0.081", "F -0.149 -1.638 -2.191", "F 2.396 -2.553 -2.556", "O -2.080 -0.510 1.108", "O -1.946 0.322 -1.322", "O -0.856 1.287 2.428", "O -0.916 -2.810 1.224", "H 2.273 1.164 -0.146", "H 1.349 -0.498 1.339", "H 3.566 -0.766 0.473", "H -0.512 2.621 -1.413", "H 1.109 3.878 -0.443", "H -1.060 4.608 -0.456", "H -0.653 1.987 1.716", "H -1.563 0.190 1.676", "H -2.035 -0.188 0.134", "H -1.429 1.155 -1.309", "H -1.376 -0.320 -1.787", "H -0.522 -2.965 2.097", "H 0.016 0.961 2.705", "H -0.167 -2.858 0.590", "H -1.593 -1.409 1.165"], "saddle 3": ["F 0.920 -1.500 0.620", "Si 1.624 -1.227 -0.975", "F 2.260 -1.001 -2.537", "Si 3.154 0.313 -0.089", "Si -0.228 2.959 -0.144", "F 0.110 -0.881 -1.529", "F 1.936 -2.835 -1.052", "O -2.575 -0.539 1.119", "O -2.455 0.341 -1.394", "O -0.516 0.480 1.891", "O -1.451 -2.938 0.840", "H 2.800 0.798 1.269", "H 4.474 -0.375 0.005", "H 3.329 1.482 -0.988", "H -1.384 2.926 -1.152", "H 0.896 3.042 -1.166", "H -0.322 4.445 0.181", "H -0.368 1.322 1.288", "H -1.589 -0.005 1.534", "H -2.644 -0.207 0.174", "H -2.194 1.278 -1.309", "H -1.620 -0.112 -1.611", "H -1.465 -3.513 1.621", "H 0.139 -0.176 1.566", "H -0.541 -2.577 0.801", "H -2.289 -1.497 1.038"], "the products' complex": ["F 1.090 -0.823 0.722", "Si 1.433 -0.808 -0.970", "F 1.726 -0.817 -2.654", "Si 3.680 -0.254 -0.599", "Si 0.651 2.927 0.678", "F 0.237 0.310 -1.185", "F 0.850 -2.351 -1.073", "O -2.983 0.889 1.083", "O -2.569 -0.272 -1.386", "O -1.331 -1.161 2.025", "O -1.928 -2.714 -0.203", "H 4.061 0.924 -1.424", "H 4.003 0.051 0.820", "H 4.545 -1.389 -1.028", "H -0.251 3.186 -0.469", "H 1.955 2.417 0.192", "H 0.881 4.202 1.407", "H 0.036 1.948 1.602", "H -1.902 -0.396 1.783", "H -2.937 0.528 0.163", "H -2.418 -1.188 -1.047", "H -1.665 0.064 -1.520", "H -1.768 -2.260 0.660", "H -0.457 -0.954 1.638", "H -1.033 -2.835 -0.565", "H -3.907 0.777 1.351"], "held point 2": ["F 3.204 0.619 -0.561", "Si 1.891 -0.300 -0.446", "F 2.020 -1.317 -1.693", "Si 1.818 -1.474 1.569", "Si 1.029 1.851 2.587", "F 0.687 0.653 -0.895", "F -2.391 1.983 -0.519", "O -1.696 1.142 -3.004", "O -1.542 -1.858 -0.178", "O -0.940 -1.484 -2.809", "O -1.663 0.473 1.156", "H 2.670 -0.781 2.559", "H 0.432 -1.673 2.030", "H 2.426 -2.798 1.256", "H 0.554 3.287 2.800", "H 2.448 2.184 2.139", "H 1.355 1.527 4.041", "H -2.049 1.306 0.243", "H -1.975 1.461 -2.115", "H -2.470 1.270 -3.573", "H -1.287 -1.768 -1.132", "H -1.052 -2.625 0.153", "H -1.191 -0.532 -2.919", "H 0.022 -1.508 -2.931", "H -0.774 0.773 1.529", "H -1.524 -0.409 0.712"], "intermediate 4": ["F 3.404 1.055 -0.331", "Si 2.120 0.163 -0.745", "F 2.456 -0.174 -2.284", "Si 1.957 -1.702 0.633", "Si 0.630 1.615 2.608", "F 0.941 1.248 -0.790", "F -2.357 2.166 -0.897", "O -1.415 0.679 -2.907", "O -2.050 -1.633 0.373", "O -0.129 -1.264 -1.536", "O -2.205 0.948 1.112", "H 3.110 -1.691 1.566", "H 0.685 -1.699 1.379", "H 2.050 -2.902 -0.236", "H 1.305 2.971 2.402", "H 1.784 0.770 2.066", "H 0.983 1.456 4.086", "H -2.271 1.592 0.062", "H -1.797 1.246 -2.193", "H -2.178 0.360 -3.412", "H -1.336 -1.591 -0.312", "H -1.675 -2.165 1.091", "H -0.595 -0.589 -2.100", "H 0.062 -2.007 -2.127", "H -1.336 1.172 1.614", "H -2.146 -0.023 0.878"], "saddle 4": ["F 0.963 3.109 -1.543", "Si -0.032 1.855 -1.716", "F 0.916 0.571 -1.851", "Si -1.857 1.914 -0.271", "Si -1.524 -1.783 -1.542", "F -0.551 2.052 -3.236", "F 2.491 -2.086 0.562", "O -1.244 -2.057 3.187", "O 0.298 -1.314 0.947", "O 3.443 0.380 0.329", "O 0.947 1.332 0.803", "H -1.657 3.092 0.610", "H -3.078 2.113 -1.088", "H -1.962 0.680 0.528", "H -2.901 -2.423 -1.465", "H -1.931 -0.460 -2.180", "H -1.005 -2.482 -2.787", "H 1.359 -1.726 0.755", "H -0.701 -1.809 2.408", "H -2.149 -2.105 2.843", "H -0.353 -1.530 0.060", "H 0.411 -0.327 0.974", "H 4.111 0.534 1.014", "H 3.188 -0.574 0.423", "H 1.907 1.110 0.673", "H 0.913 1.932 1.563"]}, "notes_on_the_results": {"doubts": ["The structures' own method gives a barrier 34 kJ/mol higher, so ωB97M-V's own saddle may lie elsewhere."]}, "run_times": ["search by a learned potential (OrbMol-v2) plus a model of solvation (26 atoms): 573 s on 32 vCPUs (AMD EPYC).", "convergence of saddles, with the descents to their ends, by B3LYP-D4 in C-PCM water, in PySCF, 7 runs (26 atoms): 627 to 936 s each on 8 vCPUs (AMD EPYC, Intel Xeon).", "relaxation of the lowest candidates by B3LYP-D4 in C-PCM water, in PySCF, 7 runs (26 atoms): 94 to 521 s each on 8 vCPUs (AMD EPYC, Intel Xeon).", "vibrations by B3LYP-D4 in C-PCM water, in PySCF, 12 runs (26 atoms): 635 to 1,163 s each on 16 vCPUs (AMD EPYC, Intel Xeon).", "def2-TZVPD single points in PySCF, in four functionals in SMD water, and in ωB97M-V also in C-PCM and a vacuum, 18 runs (2 to 26 atoms): 11 to 1,246 s each on 4 vCPUs (AMD EPYC).", "search by a learned potential (OrbMol-v2) plus a model of solvation, 2 runs (11 to 15 atoms): 17 to 422 s each on 16 vCPUs (AMD EPYC).", "relaxation of the lowest candidates by B3LYP-D4 in C-PCM water, in PySCF, 5 runs (2 to 15 atoms): 12 to 178 s each on 4 vCPUs (AMD EPYC, Intel Xeon).", "vibrations by B3LYP-D4 in C-PCM water, in PySCF, 5 runs (2 to 15 atoms): 7 to 337 s each on 4 vCPUs (AMD EPYC, Intel Xeon).", "search by a learned potential (OrbMol-v2) plus a model of solvation, 3 runs (2 to 8 atoms): 11 to 22 s each on 4 vCPUs (AMD EPYC)."]}